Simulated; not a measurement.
{"material": "PtTeSe on WSi₂N₄", "family": "stacked monolayers of unlike semiconductors", "design": {"first": "WSi2N4", "second": "PtTeSe"}, "what": "The band offsets of one monolayer on another. The barrier for an electron is the second sheet's conduction edge less the first's, and for a hole the first's valence edge less the second's. Where a sheet's two faces are of different elements, the one named last faces the other sheet. A polar sheet's free structure may be given either way up. No sheet's stability was tested. Structures are Cartesian, in Å.", "method": "Each free sheet is relaxed in r²SCAN+rVV10 within its structure type, after a rough relaxation in PBEsol. Its band edges against the vacuum are HSE06's, with r²SCAN's shift by spin–orbit coupling. A slightly strained common cell, relaxed in r²SCAN+rVV10, adds the dipole that joining makes. It stands for a twisted or incommensurate stack, on which the spacing and binding depend. The sheets' mixing of states and screening of each other are left out, as are excitons, and an alloy is one ordered cell. All is in VASP, without spin polarisation.", "check_against_measurements": {"summary": "No barrier for electrons was scored against a measurement in this family. Five between dichalcogenides of Mo, W or Pt were missed by 0.07 eV on average (Baranowski 2017, Li 2021, Catanzaro 2023, Zhao 2024, Zhang 2025). The one that was found for another sheet, from MoS₂ into BN, is converted from two measurements for holes that disagree (Xing 2020, Huberich 2026), and the calculation is 1.3 eV under their mean. The barrier for holes failed its check, mostly through doubtful measurements that it missed by up to 2.8 eV, as from WSe₂ into SnS₂ (Zribi 2019). It was 0.4 to 0.5 eV too small into BN from three dichalcogenides (Ulstrup 2019, Sushko 2020, Magorrian 2022), and 0.4 too large from MoSe₂ into PbI₂ (Xiao 2020). From WS₂ into GaS it is 0.97 eV, against 0.58 for stoichiometric GaS and 0.92 for a sulphur-poor film (Lu 2021). The least change below is a guess from those misses. No binding energy was checked.", "properties": {"barrier for electrons": {"bar": "unchecked", "least_change_taken_as_resolved": "0.6 eV"}}, "failed": {"barrier for holes": "an error in a change of 1.12 eV, against a bar of 0.35 and 1.07 for predicting no change, mostly through three doubtful measurements among nine"}}, "caution": "Some of these results are doubtful; see the notes after them.", "first": {"name": "WSi2N4", "formula": "WSi2N4", "structure_type": "seven planes, like MoSi₂N₄", "edges_against_the_facing_vacuum_eV": {"r2SCAN": {"valence": -5.199, "conduction": -2.913}, "HSE06": {"valence": -5.583, "conduction": -2.824}, "HSE06_with_spin_orbit_shift": {"valence": -5.598, "conduction": -2.868}}, "edges_in_this_cell's_zone": ["Γ", "K"], "gap_eV": 2.73, "least_direct_gap_eV": 2.76, "vacuum_rise_from_far_to_facing_side_eV": 0.0, "before_relaxing": {"symbols": ["N", "Si", "N", "W", "N", "Si", "N"], "cell": [[2.9484, 0.0, 0.0], [-1.4742, 2.553389, 0.0], [0.0, 0.0, 21.318539]], "positions": [[1.4742, 0.85113, 7.0], [0.0, 1.70226, 7.643982], [0.0, 1.70226, 9.463982], [0.0, 0.0, 10.659269], [0.0, 1.70226, 11.854557], [0.0, 1.70226, 13.674557], [1.4742, 0.85113, 14.318539]]}, "relaxed": {"symbols": ["N", "Si", "N", "W", "N", "Si", "N"], "cell": [[2.895136, 0.0, 0.0], [-1.447568, 2.507261, 0.0], [0.0, 0.0, 20.969224]], "positions": [[1.447568, 0.835754, 7.0], [0.0, 1.671507, 7.492922], [0.0, 1.671507, 9.227917], [0.0, -0.0, 10.484612], [0.0, 1.671507, 11.741307], [0.0, 1.671507, 13.476302], [1.447568, 0.835754, 13.969224]]}}, "second": {"name": "PtTeSe", "formula": "PtTeSe", "structure_type": "octahedra, like CdI₂", "edges_against_the_facing_vacuum_eV": {"r2SCAN": {"valence": -5.848, "conduction": -4.722}, "HSE06": {"valence": -5.997, "conduction": -4.565}, "HSE06_with_spin_orbit_shift": {"valence": -5.727, "conduction": -4.596}}, "edges_in_this_cell's_zone": ["Γ", "0.82 Å⁻¹ from Γ"], "gap_eV": 1.131, "least_direct_gap_eV": 1.656, "vacuum_rise_from_far_to_facing_side_eV": 0.883, "before_relaxing": {"symbols": ["Se", "Pt", "Te"], "cell": [[3.6608, 0.0, 0.0], [-1.8304, 3.170346, 0.0], [0.0, 0.0, 17.188142]], "positions": [[-0.0, 2.113564, 7.0], [0.0, 0.0, 8.444454], [1.8304, 1.056782, 10.188142]]}, "relaxed": {"symbols": ["Se", "Pt", "Te"], "cell": [[3.832608, 0.0, 0.0], [-1.916304, 3.319136, 0.0], [0.0, 0.0, 16.727501]], "positions": [[-0.0, 2.212757, 7.0], [-0.0, 0.0, 8.309944], [1.916304, 1.106379, 9.727501]]}}, "alignment": "type I, with both carriers lowest in PtTeSe", "barriers_from_first_into_second_eV": {"electron": -1.51, "hole": -0.089}, "stack": {"principal_strains": [[0.0004, 0.0004], [-0.0004, -0.0004]], "spacing_A": 3.358, "rigid_binding_meV_per_A2": 17.14, "rise_of_second_sheet_by_the_dipole_eV": 0.218, "before_relaxing": {"symbols": ["N", "Si", "N", "W", "N", "Si", "N", "N", "Si", "N", "W", "N", "Si", "N", "N", "Si", "N", "W", "N", "Si", "N", "N", "Si", "N", "W", "N", "Si", "N", "N", "Si", "N", "W", "N", "Si", "N", "N", "Si", "N", "W", "N", "Si", "N", "N", "Si", "N", "W", "N", "Si", "N", "Se", "Pt", "Te", "Se", "Pt", "Te", "Se", "Pt", "Te", "Se", "Pt", "Te"], "cell": [[7.662513, 0.0, 0.0], [3.831256, 6.635931, 0.0], [0.0, 0.0, 26.828725]], "positions": [[8.209835, 6.003938, 7.0], [7.662513, 4.423954, 7.492922], [7.662513, 4.423954, 9.227917], [9.30448, 4.739951, 10.484612], [7.662513, 4.423954, 11.741307], [7.662513, 4.423954, 13.476302], [8.209835, 6.003938, 13.969224], [6.020545, 4.107957, 7.0], [5.473224, 2.527974, 7.492922], [5.473224, 2.527974, 9.227917], [7.115191, 2.843971, 10.484612], [5.473224, 2.527974, 11.741307], [5.473224, 2.527974, 13.476302], [6.020545, 4.107957, 13.969224], [3.831256, 2.211977, 7.0], [3.283934, 0.631994, 7.492922], [3.283934, 0.631994, 9.227917], [4.925901, 0.94799, 10.484612], [3.283934, 0.631994, 11.741307], [3.283934, 0.631994, 13.476302], [3.831256, 2.211977, 13.969224], [1.641967, 0.315997, 7.0], [4.925901, 5.371944, 7.492922], [4.925901, 5.371944, 9.227917], [6.567868, 5.687941, 10.484612], [4.925901, 5.371944, 11.741307], [4.925901, 5.371944, 13.476302], [1.641967, 0.315997, 13.969224], [3.283934, 5.055948, 7.0], [2.736612, 3.475964, 7.492922], [2.736612, 3.475964, 9.227917], [4.378579, 3.791961, 10.484612], [2.736612, 3.475964, 11.741307], [2.736612, 3.475964, 13.476302], [3.283934, 5.055948, 13.969224], [8.757157, 3.159967, 7.0], [8.209836, 1.579984, 7.492922], [8.209836, 1.579984, 9.227917], [2.189289, 1.89598, 10.484612], [8.209836, 1.579984, 11.741307], [8.209836, 1.579984, 13.476302], [8.757157, 3.159967, 13.969224], [6.567868, 1.263987, 7.0], [9.851803, 6.319935, 7.492922], [9.851803, 6.319935, 9.227917], [0.0, 0.0, 10.484612], [9.851803, 6.319935, 11.741307], [9.851803, 6.319935, 13.476302], [6.567868, 1.263987, 13.969224], [4.141256, 2.381977, 17.101224], [2.225628, 3.487966, 18.411168], [2.225629, 1.275988, 19.828725], [7.972513, 2.381977, 17.101224], [6.056885, 3.487966, 18.411168], [6.056885, 1.275988, 19.828725], [6.056884, 5.699943, 17.101224], [0.31, 0.17, 18.411168], [4.141257, 4.593954, 19.828725], [9.888141, 5.699943, 17.101224], [4.141257, 0.17, 18.411168], [7.972513, 4.593954, 19.828725]]}, "relaxed": {"symbols": ["N", "Si", "N", "W", "N", "Si", "N", "N", "Si", "N", "W", "N", "Si", "N", "N", "Si", "N", "W", "N", "Si", "N", "N", "Si", "N", "W", "N", "Si", "N", "N", "Si", "N", "W", "N", "Si", "N", "N", "Si", "N", "W", "N", "Si", "N", "N", "Si", "N", "W", "N", "Si", "N", "Se", "Pt", "Te", "Se", "Pt", "Te", "Se", "Pt", "Te", "Se", "Pt", "Te"], "cell": [[7.662513, 0.0, 0.0], [3.831256, 6.635931, 0.0], [0.0, 0.0, 27.049658]], "positions": [[8.209831, 6.003698, 7.0], [7.662461, 4.423872, 7.493679], [7.662525, 4.423868, 9.227508], [9.304745, 4.73991, 10.484262], [7.662274, 4.42417, 11.740894], [7.662476, 4.424227, 13.477095], [8.207988, 6.00443, 13.968032], [6.020596, 4.108049, 7.000006], [5.473186, 2.528427, 7.493107], [5.473007, 2.528049, 9.227734], [7.114982, 2.843701, 10.484348], [5.473492, 2.52803, 11.740139], [5.472868, 2.527384, 13.475001], [6.020973, 4.105682, 13.967569], [3.831207, 2.211946, 7.001063], [3.284357, 0.63165, 7.493098], [3.284249, 0.632019, 9.227676], [4.926261, 0.947475, 10.484338], [3.283917, 0.631215, 11.73955], [3.28319, 0.631588, 13.474042], [3.829817, 2.211117, 13.957227], [1.64202, 0.31579, 7.000665], [4.925661, 5.371699, 7.4938], [4.925768, 5.372164, 9.228044], [6.567843, 5.688138, 10.48397], [4.92684, 5.371996, 11.741508], [4.927415, 5.371576, 13.477886], [1.641458, 0.317825, 13.965884], [3.283669, 5.055914, 7.000608], [2.736101, 3.475645, 7.493061], [2.736499, 3.475617, 9.227595], [4.378878, 3.792374, 10.484005], [2.736597, 3.476065, 11.738626], [2.737394, 3.476059, 13.472491], [3.28643, 5.054188, 13.964516], [8.756909, 3.159956, 7.000064], [8.210036, 1.579831, 7.493817], [8.20957, 1.579732, 9.228134], [2.188728, 1.895811, 10.484063], [8.209332, 1.580437, 11.74185], [8.209617, 1.581607, 13.478552], [8.759739, 3.162655, 13.963601], [6.5679, 1.264137, 7.00062], [9.851703, 6.320116, 7.49382], [9.852077, 6.319829, 9.228185], [-1.4e-05, -2.1e-05, 10.485662], [9.851728, 6.319575, 11.742527], [9.851625, 6.319247, 13.479832], [6.56694, 1.263973, 13.968375], [4.144902, 2.383568, 17.327347], [2.225294, 3.488502, 18.630806], [2.224699, 1.276958, 20.049157], [7.971585, 2.379329, 17.322656], [6.056806, 3.488076, 18.633477], [6.05686, 1.275414, 20.049334], [6.056949, 5.697726, 17.321391], [0.309426, 0.170313, 18.631226], [4.141217, 4.59365, 20.049274], [9.885467, 5.703212, 17.322029], [4.141218, 0.170283, 18.632536], [7.973282, 4.594511, 20.049658]]}}, "notes_on_the_results": {"warnings": ["One barrier is too near zero for this method to settle the type of alignment."]}, "run_times": ["r²SCAN+rVV10 relaxation of a free sheet in VASP, on 11×11 k-points (7 atoms): 219 s on 16 vCPUs (AMD EPYC).", "r²SCAN and HSE06 bands of a free sheet in VASP, on 18×18 k-points (7 atoms): 476 s on 16 vCPUs (Intel Xeon).", "r²SCAN bands of a free sheet with spin–orbit coupling in VASP, on 36×36 k-points (7 atoms): 925 s on 16 vCPUs (AMD EPYC).", "r²SCAN+rVV10 relaxation of a free sheet in VASP, on 8×8 k-points (3 atoms): 278 s on 16 vCPUs (AMD EPYC).", "r²SCAN and HSE06 bands of a free sheet in VASP, on 12×12 k-points (3 atoms): 87 s on 16 vCPUs (Intel Xeon).", "r²SCAN bands of a free sheet with spin–orbit coupling in VASP, on 24×24 k-points (3 atoms): 518 s on 16 vCPUs (AMD EPYC).", "r²SCAN+rVV10 search for the stack's spacing in VASP, on 3×3 k-points (61 atoms): 722 s on 16 vCPUs (AMD EPYC).", "r²SCAN+rVV10 relaxation of the stack in VASP, on 3×3 k-points (61 atoms): 1,189 s on 16 vCPUs (AMD EPYC).", "r²SCAN+rVV10 energy and dipole of the stack in VASP, on 3×3 k-points (61 atoms): 784 s on 16 vCPUs (AMD EPYC).", "r²SCAN+rVV10 energy and dipole of the stack's lower sheet in VASP, on 3×3 k-points (49 atoms): 539 s on 16 vCPUs (AMD EPYC).", "r²SCAN+rVV10 energy and dipole of the stack's upper sheet in VASP, on 3×3 k-points (12 atoms): 181 s on 16 vCPUs (AMD EPYC)."]}